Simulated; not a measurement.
{"formula": "Hf3ZrS8", "space_group": "R-3m", "property": "point defect", "of": {"defect": "interstitial Hf"}, "method": {"name": "DD-RSH-CAM supercell at one k-point, with the atoms held where r²SCAN+rVV10 left them after a search in PBEsol, and corrected for its size", "program": "VASP 6.6.1, with our DFT code for the band gap and the permittivities, and pydefect 0.10.1 for the correction"}, "notes": ["Charges from +4 to −2 were calculated, in a supercell of 48 atoms whose images lie 10.3 Å apart. There, at one mean-value k-point, away from Γ, VASP relaxed 21 defect structures with PBEsol, and then, with r²SCAN+rVV10, the best at each charge that the defect held. A relaxation stops, often at its first step in the second functional, once it is predicted to gain under 4 meV more in the first or 8 meV in the second, and that gain is counted. One that runs out of steps may have up to 50 meV left. The size correction (after Kumagai and Oba) uses a static permittivity of 5 to 38 by axis.", "Each charge's spin was chosen at a k-point that splits degenerate levels, and in PBEsol unless another came close there, so a higher one may be the true one. Only its likeliest places were calculated, so a lower one may have been missed. Only the nearest neighbours are listed, so longer bonds may be left out.", "The remaining notes are on the crystal's structure and ground state.", "The gap in r²SCAN+rVV10 is typically 20 to 30% too narrow, by our tests."], "caution": "Some of these results are doubtful; see the notes after them.", "structure": {"cell": {"a": 7.289, "c": 18.011}, "sites": [["Hf", "9d", 0.5, 0, 0.5], ["Zr", "3b", 0, 0, 0.5], ["S", "6c", 0, 0, 0.2463], ["S", "18h", 0.1653, 0.8347, 0.0868]], "relaxed_in": "r²SCAN+rVV10", "starting_structure": "a calculated one from the Alexandria database"}, "values": {"host_band_gap_eV": 1.95, "stable_charges": [4, 3, 1, 0, -1, -2], "further_charges_may_be_stable": true, "transition_levels": [{"charges": "+4/+3", "above_valence_band_eV": null, "below_conduction_band_eV": null}, {"charges": "+3/+1", "above_valence_band_eV": null, "below_conduction_band_eV": null}, {"charges": "+1/0", "above_valence_band_eV": 1.69, "below_conduction_band_eV": 0.25}, {"charges": "0/-1", "above_valence_band_eV": 1.82, "below_conduction_band_eV": 0.13}, {"charges": "-1/-2", "above_valence_band_eV": 1.89, "below_conduction_band_eV": 0.06}]}, "ground_state": {"method": "r²SCAN+rVV10", "program": "our DFT code", "energy_above_hull_meV_per_atom": 8, "magnetic_order": "none"}, "notes_on_the_results": {"notes": ["VASP then ran DD-RSH-CAM on seven of the defect's structures and on the perfect cell, with the atoms held. Those are the states that were stable in r²SCAN or might become so, with any other spin that lay lowest in PBEsol but that neither of the two could hold, and the hybrid hasn't tested any other charge. The valence-band top is the perfect cell's highest level, moved by r²SCAN's step from its k-point to the true top, and the gap of 1.9 eV is DD-RSH-CAM's by our DFT code. These values leave out spin–orbit coupling, which hardly changes the ground state's gap. DD-RSH-CAM's share of exact exchange falls from 100% at short range to 14% at long range, which is the inverse of the crystal's electronic permittivity, and is half way between at 0.4 Å. Where a band edge is made of d levels whose shell isn't full, DD-RSH-CAM's gap can be far too wide: by 1 to 3 eV in the monoxides from MnO to NiO (Liu et al., 2020, J. Phys.: Condens. Matter 32, 015502). In our tests it is 0.7 eV too wide in TiO₂, whose shell is empty, and in LiCoO₂, whose cobalt has no moment, it is 6.5 eV where HSE06 gives 4.2.", "A carrier that is widely spread in r²SCAN isn't shown to be localised in the hybrid. In so small a cell its exchange with itself and the size correction then make its level too deep, so that isn't settled.", "As the Fermi level rises through the gap, the defect's charge goes from +4 to +3, then +1, then 0, then −1, then −2. (+4/+3) isn't settled, and came out 1.17 eV above the valence-band top and 0.77 eV below the conduction-band bottom. (+3/+1) isn't settled, and came out 1.53 eV above the valence-band top and 0.41 eV below the conduction-band bottom. It takes more than one electron at once, but there the charge +2 lies 0.01 eV higher, so near that a negative U isn't shown. (+1/0) lies 1.69 eV above the valence-band top and 0.25 eV below the conduction-band bottom. (0/−1) lies 1.82 eV above the valence-band top and 0.13 eV below the conduction-band bottom. (−1/−2) lies 1.89 eV above the valence-band top and 0.06 eV below the conduction-band bottom.", "Counting from the valence-band top, the study from r²SCAN+rVV10's energies, in HSE06's gap of 1.7 eV, has (+4/+3) at 1.19 eV; (+3/+2) at 1.19 eV; (+2/+1) at 1.37 eV; (+1/0) at 1.52 eV; (0/−1) at 1.65 eV. That puts (+4/+3) 0.52 eV, (+3/+2) 0.51 eV, (+2/+1) 0.33 eV, (+1/0) 0.18 eV and (0/−1) 0.05 eV below HSE06's conduction-band bottom. Not all of that study's levels are settled.", "At a charge of +4, it has 6 S at 2.55 Å. At a charge of +3, with one unpaired electron and 76% of the atoms' spin on two Zr and three Hf, it has 6 S at 2.55 Å. At a charge of +1, with one unpaired electron and 44% of the atoms' spin on two Hf, it has 6 S at 2.58 Å. At a charge of 0, with two unpaired electrons and 42% of the atoms' spin on two Hf, it has 6 S at 2.58 Å. At a charge of −1, with one unpaired electron and 71% of the atoms' spin on four Hf, it has 6 S at 2.52 to 2.65 Å.", "Where Hf has a partly filled d or f shell, its levels are less sure, since its structures and spins come from semilocal functionals, and a hybrid too can misplace such a shell. That near the conduction-band bottom, and at so high a charge, (−1/−2) may not lie in the gap at all, given the error of the correction for the cell's size.", "In r²SCAN another spin lay about as low at a charge of +1. The hybrid may not have been run with that spin, so such a charge may be more stable than it seems here.", "The charges 0 and −1 are stable by 0.07 eV at most, which is within this method's error, so they may not all be stable."], "on_the_method": {"known_error": "This sort of defect wasn't checked systematically, but donors' levels deeper than 0.1 eV were 0.4 eV from measured ones on average, and anion vacancies' 0.2 eV."}}, "run_times": {"this_property": ["Our DFT code, r²SCAN DFPT permittivity and Born charges with their ground state (12 atoms, 108 k-points, 6×6×6 k-mesh for the density and further k-points of its own for the field's response): 35 s on 16 vCPUs (AMD EPYC).", "Our DFT code, RPA@r²SCAN dielectric matrix at one q-point with its ground state (12 atoms, 4 k-points, 1,152 empty bands, 150 eV screening cutoff): 15 s on 16 vCPUs (AMD EPYC).", "Our DFT code, DD-RSH-CAM single point (12 atoms, 4×4×4 k-mesh): 58 s on 16 vCPUs (AMD EPYC).", "Our DFT code, DD-RSH-CAM's screened stand-in single point with band energies (12 atoms, 4×4×4 k-mesh, bands at 1 k-point): 2.1 min on 16 vCPUs (Intel Xeon).", "Our DFT code, r²SCAN single point, 2 runs (12 atoms): 9 s (50 k-points) and 12 s (5×5×5 k-mesh) on 4 vCPUs (AMD EPYC).", "Our DFT code, r²SCAN single point with band energies, 2 runs (12 atoms, 50 k-points): 11 s (bands at 11 k-points) and 16 s (bands at 33 k-points) on 4 vCPUs (AMD EPYC).", "Our DFT code, HSE06 single point with band energies (12 atoms, 4×4×4 k-mesh, bands at 1 k-point): 67 s on 16 vCPUs (AMD EPYC).", "Our DFT code, r²SCAN single point with band energies (12 atoms, 4×4×4 k-mesh, bands at 4 k-points): 7 s on 4 vCPUs (AMD EPYC).", "Our DFT code, r²SCAN DFPT Γ-point phonons, permittivity and Born charges with their ground state (12 atoms, 108 k-points, 6×6×6 k-mesh for the density and further k-points of its own for the field's response): 78 s on 16 vCPUs (AMD EPYC).", "pydefect, finite-size charge corrections, 30 runs: 2 to 4 s each on 4 vCPUs (AMD EPYC), summing to 87 s.", "Its runs, timed or not, include those on the perfect crystal, and the semilocal search for the defect's structures."]}}